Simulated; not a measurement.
{"formula": "TaMoO4", "space_group": "I4_1md", "property": "a calculation that gave no result", "of": {"calculation": "a slab", "settings": {"faces": 3, "most_electrons": 3000, "hybrid_electrons": 1200, "states": true, "thickness": 12, "hybrid": true}, "face": "(2 1 1)"}, "method": {"name": "a slab, for the crystal as relaxed in r²SCAN+U (U = 2.7 eV on Mo)", "program": "dft"}, "notes": ["Those differ slightly, which adds to the error of any difference between the runs, and can by itself fail a check.", "The remaining notes are on the crystal's structure and ground state.", "The gap in r²SCAN+U may be too narrow, but a U on Mo or W can also open a gap in a crystal that is really a metal.", "r²SCAN+U can choose the wrong magnetic order, or give one to a crystal that really has none.", "A U can give moments to a compound with one d electron that really has none, as it does the metal SrVO₃, and VO₂, whose ions really pair."], "caution": "The crystal's structure or ground state is in some doubt; see the notes after the results.", "structure": {"cell": {"a": 6.888, "c": 5.902}, "sites": [["Ta", "4a", 0, 0, 0], ["Mo", "4a", 0, 0, 0.4732], ["O", "8b", 0, 0.2853, 0.47], ["O", "8b", 0, 0.2933, 0.9969]], "relaxed_in": "r²SCAN+U (U = 2.7 eV on Mo)", "starting_structure": "a guess, made by putting other elements into another crystal's structure, and relaxing or resizing it with learned potentials"}, "ground_state": {"method": "r²SCAN+U", "program": "dft", "energy_above_hull_meV_per_atom": 205, "magnetic_order": "ferromagnetic"}, "notes_on_the_results": {"notes": ["The slab of (2 1 1) gave no values. A run needed more time or memory than it was given.", "The remaining notes are on the crystal's structure and ground state.", "The crystal lies 205 meV per atom above another structure of this formula, one from our own calculations in space group P-42_1m.", "The gap depends on the magnetic order: on the k-points of the final runs in r²SCAN+U, an order with opposed spins at +5.3 meV per Mo has a gap about 0.4 eV wider than the given order's."]}, "run_times": {"this_calculation": ["The learned potential PET-OMat, first guess at the structure, which DFT may not use (12 atoms): 12 s on 4 vCPUs (AMD EPYC).", "The learned potential PET-OMat, screening and relaxations of candidate slabs, 3 runs (at most 96 atoms): from 57 s (1 face) to 5.1 min (13 faces) on 16 vCPUs, summing to 8.6 min.", "r²SCAN+U relaxation in a fixed cell (48 atoms, 16 k-points, spin-polarised, cell with vacuum, 7 steps): 28 min on 16 vCPUs (AMD EPYC).", "r²SCAN+U relaxation in a fixed cell (36 atoms, 16 k-points, spin-polarised, cell with vacuum, 9 steps): 27 min on 32 vCPUs (AMD EPYC).", "r²SCAN+U single point, 3 runs (12 atoms, spin-polarised): from 19 s (250 k-points) to 75 s (260 k-points) on 4 vCPUs (AMD EPYC), summing to 2.2 min.", "r²SCAN+U single point, 5 runs (spin-polarised, cell with vacuum): from 48 s (48 atoms, 9 k-points) to 14 min (72 atoms, 20 k-points) on 16 vCPUs (AMD EPYC), summing to 23 min.", "r²SCAN+U relaxation in a fixed cell, 3 runs (spin-polarised): from 38 s (12 atoms, 175 k-points, 6 steps) to 7.4 min (72 atoms, 16 k-points, cell with vacuum, 7 steps) on 16 vCPUs (AMD EPYC), summing to 8.9 min.", "r²SCAN+U single point with band energies (72 atoms, 25 k-points, bands at 29 k-points, spin-polarised, cell with vacuum): 9.5 min on 16 vCPUs (AMD EPYC).", "r²SCAN+U single point with band energies, 2 runs (12 atoms, bands at 1 k-point, spin-polarised): 9 s (45 k-points) and 12 s (5×5×5 k-mesh) on 4 vCPUs (AMD EPYC).", "HSE06 single point with band energies (12 atoms, 45 k-points, bands at 4 k-points, spin-polarised): 44 s on 16 vCPUs (AMD EPYC).", "PBEsol+U single point, 2 runs (12 atoms, 3×3×3 k-mesh, spin-polarised): 6 to 7 s each on 4 vCPUs (AMD EPYC).", "PBEsol+U search for the lowest filling of the orbitals (12 atoms, 3×3×3 k-mesh, spin-polarised, light settings): 56 s on 4 vCPUs (AMD EPYC).", "HSE06 single point with band energies (12 atoms, 45 k-points, bands at 4 k-points, spin-polarised): 5.7 min on 16 vCPUs (AMD EPYC).", "HSE06 single point (48 atoms, 9 k-points, spin-polarised, cell with vacuum): 1.8 h on 16 vCPUs (AMD EPYC).", "r²SCAN+U relaxation in a fixed cell, with its SCF unconverged (36 atoms, 16 k-points, spin-polarised, cell with vacuum): 8.0 min on 16 vCPUs (AMD EPYC).", "r²SCAN+U single point, with its SCF unconverged, 2 runs (72 atoms, 60 k-points, spin-polarised, cell with vacuum): 74 min to 2.5 h each on 32 vCPUs (AMD EPYC).", "r²SCAN+U single point, out of memory (72 atoms, 60 k-points, spin-polarised, cell with vacuum): 11 s on 32 vCPUs (AMD EPYC).", "Together these used 187 vCPU-hours."]}}